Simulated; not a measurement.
{"formula": "CsAg5Te3", "space_group": "P4_2/mnm", "property": "point defect", "of": {"defect": "Nd on Ag's site", "site": ["Ag", "4g", 0.1802, 0.8198, 0]}, "method": {"name": "DD-RSH-CAM supercell at one k-point, with the atoms held where r²SCAN+rVV10 left them after a search in PBEsol, and corrected for its size, with the 4f electrons of Nd held in the core, as many as Nd³⁺ has", "program": "VASP 6.6.1, with our DFT code for the band gap and the permittivities, and pydefect 0.10.1 for the correction", "known_error": "This sort of defect wasn't checked systematically, but donors' levels deeper than 0.1 eV were 0.4 eV from measured ones on average, and anion vacancies' 0.2 eV; any level at which the 4f shell of Nd gains or loses an electron is missing, and so is any charge that needs one."}, "notes": ["Those differ slightly, which adds to the error of any difference between the runs, and can by itself fail a check.", "Only the nearest neighbours are listed, so longer bonds may be left out.", "A shallow level's depth isn't the hybrid's own, since the model takes its mass and permittivity from the study in r²SCAN.", "The remaining notes are on the crystal's structure and ground state.", "The ground state's band edges weren't searched for again with spin–orbit coupling, so its gap with that may be too wide. The ground state's two gaps alone don't show whether spin–orbit coupling has inverted the bands.", "r²SCAN+rVV10 puts Cu's and Ag's filled d levels too high, so such a compound's gap is typically 0.6 to 1.1 eV too narrow, and can close."], "caution": "Some of these results are doubtful; see the notes after them.", "values": {"host_band_gap_eV": 0.68, "stable_charges": [2, 1, 0], "further_charges_may_be_stable": true, "transition_levels": [{"charges": "+2/+1", "above_valence_band_eV": 0.63, "below_conduction_band_eV": 0.05, "kind": "shallow donor"}, {"charges": "+1/0", "above_valence_band_eV": 0.67, "below_conduction_band_eV": 0.01, "kind": "shallow donor"}]}, "structure": {"cell": {"a": 14.619, "c": 4.547}, "sites": [["Cs", "4f", 0.1114, 0.1114, 0], ["Ag", "4g", 0.1802, 0.8198, 0], ["Ag", "8i", 0.0143, 0.3977, 0], ["Ag", "8i", 0.211, 0.415, 0], ["Te", "4f", 0.3998, 0.3998, 0], ["Te", "8i", 0.1765, 0.6146, 0]], "relaxed_in": "r²SCAN+rVV10", "starting_structure": "a measured one from the Crystallography Open Database"}, "ground_state": {"method": "r²SCAN+rVV10", "program": "our DFT code", "energy_above_hull_meV_per_atom": 0, "magnetic_order": "none"}, "notes_on_the_results": {"notes": ["Charges from +2 to 0 were calculated, in a supercell of 108 atoms whose images lie 13.6 Å apart. There, at one mean-value k-point, away from Γ, VASP relaxed ten defect structures with PBEsol, and then, with r²SCAN+rVV10, the best at each charge that the defect held. A relaxation stops, often at its first step in the second functional, once it is predicted to gain under 4 meV more in the first or 8 meV in the second, and that gain is counted. One that runs out of steps may have up to 50 meV left. The size correction (after Kumagai and Oba) uses a static permittivity taken as 15.7 to 19.2 by axis. In our DFT code's perturbation theory with r²SCAN a polar vibration is too near zero in frequency to fix the permittivity, and that vibration is taken as real and very soft. That functional gives this crystal a direct gap of only 0.20 eV, so the permittivity is a rough one, from a coarse k-mesh that avoids the points of high symmetry. Of three sites it is on the one that is lowest at a charge of +2, by 0.22 and 0.23 eV in PBEsol. Its other charges were started only there, and on another site its levels may differ.", "VASP then ran DD-RSH-CAM on two of the defect's structures and on the perfect cell, with the atoms held. Those are the states that were stable in r²SCAN or might become so, and the hybrid hasn't tested any other charge. The valence-band top is the perfect cell's highest level, moved by r²SCAN's step from its k-point to the true top, and the gap of 0.7 eV is DD-RSH-CAM's by our DFT code. These values leave out spin–orbit coupling, which narrows the ground state's gap by 0.09 eV. DD-RSH-CAM's share of exact exchange falls from 100% at short range to 10% at long range, which is the inverse of the crystal's electronic permittivity, and is half way between at 0.4 Å.", "As the Fermi level rises through the gap, the defect's charge goes from +2 to +1, then 0. (+2/+1) is shallow: no deeper state of its electron was found, and a hydrogen-like model with a calculated band mass of 0.24 free-electron masses binds it by roughly 0.046 eV. (+1/0) is shallow: no deeper state of its electron was found, and a hydrogen-like model with a calculated band mass of 0.24 free-electron masses binds it by roughly 0.011 eV. No negative state was found to be stable in the gap.", "Counting from the valence-band top, the study from r²SCAN+rVV10's energies, in HSE06's gap of 0.5 eV, has (+2/+1) shallow, about 0.046 eV from the conduction-band bottom by a hydrogen-like model; (+1/0) shallow, about 0.011 eV from the conduction-band bottom by a hydrogen-like model.", "At a charge of +2, it has 4 Te at 2.97 to 3.01 Å and 4 Ag at 3.39 Å, where Ag had 4 Te at 2.81 to 3.00 Å and 4 Ag at 3.10 Å.", "In DD-RSH-CAM some of the charge is in a band at a charge of +1, so that state is left out.", "The 4f electrons of Nd are held in the core, so any band edge, level or trapping that they would bring is left out. No run was made at a negative charge, since the search stops where PBEsol shows no level of the defect's own for more electrons, so such a state isn't ruled out.", "These further numbers aren't settled. A state at a charge of +1 isn't counted, since some of the charge is in a band. If it is counted, then by DD-RSH-CAM's own states, at +2 and +1, (+2/+1) lies 0.04 eV inside the conduction band. The energy of so spread an electron depends on the cell. At its one k-point, the perfect crystal's lowest empty level lies 0.32 eV above the conduction-band bottom, and the electron gains up to 0.13 eV by exchange with itself."]}, "run_times": {"this_property": ["Our DFT code, r²SCAN DFPT permittivity and Born charges with their ground state (36 atoms, 40 k-points, further k-points of its own for the field's response): 9.1 min on 16 vCPUs (AMD EPYC).", "Our DFT code, RPA@r²SCAN dielectric matrix at one q-point with its ground state (36 atoms, 2 k-points, 4,054 empty bands, 100 eV screening cutoff): 9.6 min on 16 vCPUs (AMD EPYC).", "Our DFT code, DD-RSH-CAM single point, 2 runs (36 atoms, 6 k-points): 3.3 to 4.2 min each on 32 vCPUs (AMD EPYC).", "Our DFT code, DD-RSH-CAM's screened stand-in single point with band energies (36 atoms, 6 k-points, bands at 3 k-points): 5.2 min on 32 vCPUs (AMD EPYC).", "Our DFT code, r²SCAN single point (36 atoms, 12 k-points): 41 s on 4 vCPUs (AMD EPYC).", "Our DFT code, r²SCAN single point (36 atoms, 40 k-points): 25 s on 16 vCPUs (AMD EPYC).", "Our DFT code, r²SCAN single point with band energies, 2 runs (36 atoms, 32 k-points): 27 s (bands at 3 k-points) and 40 s (bands at 33 k-points) on 16 vCPUs.", "Our DFT code, HSE06 single point, 2 runs (36 atoms, 6 k-points): 3.0 to 3.5 min each on 32 vCPUs (Intel Xeon).", "Our DFT code, HSE06 single point with band energies (36 atoms, 6 k-points, bands at 3 k-points): 6.0 min on 32 vCPUs (Intel Xeon).", "Our DFT code, r²SCAN single point with band energies (36 atoms, 20 k-points, bands at 4 k-points): 49 s on 16 vCPUs (Intel Xeon).", "Our DFT code, r²SCAN DFPT permittivity and Born charges with their ground state (36 atoms, 12 k-points): 21 min on 16 vCPUs (AMD EPYC).", "Our DFT code, r²SCAN DFPT Γ-point phonons with their ground state (36 atoms, 12 k-points): 8.6 h on 16 vCPUs (Intel Xeon).", "pydefect, finite-size charge corrections, 9 runs: 2 to 3 s each on 4 vCPUs, summing to 22 s.", "Its runs, timed or not, include those on the perfect crystal, and the semilocal search for the defect's structures."]}}